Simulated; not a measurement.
{"formula": "Cu2CdSiTe4", "space_group": "I-42m", "property": "barrier to an ion's migration", "of": {"ion": "Cu", "charge": 1, "mechanism": "interstitial", "path": "the easiest that leads in all three directions"}, "method": {"name": "r²SCAN+rVV10 in a supercell, on paths from nudged elastic bands in the learned potential PET-MAD", "program": "The DFT code, with UPET 0.3.1 and ASE 3.30 for the paths", "known_error": "For insulators' own interstitials we have compared only four barriers with measurements, and plain r²SCAN was 0.2 to 0.4 eV too low for F in three fluorites, and 0.06 for Ag in AgBr."}, "notes": ["The barrier is the least energy, above the lowest form of one isolated interstitial, at which the hops that were found join into one network in three directions. The energy to make the interstitial, its binding to other defects, and zero-point motion are left out.", "The supercell has 64 atoms and repeats every 12.2 Å, with the crystal's lattice held. The interstitial is made by adding Cu⁺, against a uniform background charge, so no polaron goes with it.", "The potential's own figures, the hops' lengths, the neighbours at the saddle and the size corrections come from structures that the learned potential PET-MAD relaxed and DFT didn't. The potential was trained on r²SCAN, and has no notion of charge.", "Each energy has its own size correction, for the strain between the defect and its periodic copies, which the potential finds in a cell of 320 atoms.", "The search follows a limited number of forms and hops, and can miss a lower path.", "Fixed settings of the search for hops, unless a run says otherwise: BFGS relaxes the defect's forms to 0.015 eV/Å or for 150 steps, whichever comes first. Each hop is first relaxed halfway along, in up to 5 of the roomiest ways past the atoms in between. Only hops that may bear on a barrier, and a few more, get a band, by one of those ways. Another way gets one only if its middle lies below that band's top, so a lower way can be missed. A band starts with 5 to 9 images between its ends, and has springs of 1 eV/Å² and the improved tangent. FIRE moves it to 0.3 eV/Å or for 25 steps, and then, with its top image climbing and looser limits for the others, to 0.04 eV/Å or for 80 steps. A band that passes a resting place is split there. A top image that hasn't settled is then moved on its own, by BFGS. A hop is given up if its ends relax to other places, if over 0.12 eV/Å is left on its top image, or if an atom jumps over 2.2 Å between images. In a larger cell BFGS relaxes each form and saddle to 0.01 eV/Å or for 110 steps, with a saddle kept from moving along its unstable mode, or along its band if none is found. It counts as lost there if its fastest atom's distance to one of its 4 nearest neighbours changes by over 0.3 Å. Any band still running 120 minutes into the search is stopped, and so is any relaxation at 180 minutes.", "Fixed settings of the denser bands in PET-MAD: up to 12 hops that still have no saddle, and may decide the easiest path or the barrier that was asked for, get such bands from two starts, and keep the lower. Those have 7 to 35 images between their ends, whatever number the run has set, and springs of 5 eV/Å². FIRE moves them whole for up to 250 steps, and only then do their top images climb, by BFGS. They are given up 220 minutes into the search, and in this potential the search's other two limits on time are 180 minutes longer than usual.", "Fixed settings of DFT's correction of a hop: it takes up to 10 quasi-Newton steps, which start from the potential's force constants and move no atom over 0.2 Å. They end once the next is predicted to change the energy by under 0.02 eV, or 0.06 after the last that is allowed, and that change is added. A saddle whose first forces reach 0.15 eV/Å (rms) is also tested by a step off it, if any step is left.", "The values leave out spin–orbit coupling.", "The remaining notes are on the crystal's structure and ground state.", "r²SCAN+rVV10 puts Cu's and Ag's filled d levels too high, so such a compound's gap is typically 0.6 to 1.1 eV too narrow, and can close.", "With spin–orbit coupling a gap in r²SCAN+rVV10 is usually too narrow, so it needn't be nearer the real one than the gap without."], "structure": {"cell": {"a": 6.116, "c": 11.785}, "sites": [["Cu", "4d", 0, 0.5, 0.25], ["Cd", "2a", 0, 0, 0], ["Si", "2b", 0, 0, 0.5], ["Te", "8i", 0.2299, 0.2299, 0.3652]], "relaxed_in": "r²SCAN+rVV10", "starting_structure": "a calculated one from the Materials Project"}, "values": {"barrier_in_all_three_directions_eV": 0.36, "hops_calculated_in_DFT": [{"between": "form A and form C", "length_Å": 4.14, "direction": "along ⟨201⟩", "saddle_above_the_lowest_form_eV": 0.35}, {"between": "form B and form C", "length_Å": 2.86, "saddle_above_the_lowest_form_eV": 0.35}, {"between": "form B and form C", "length_Å": 1.99, "direction": "along ⟨221⟩", "saddle_above_the_lowest_form_eV": 0.36}, {"between": "form A and form B", "atoms_move_by_Å": [2.94, 2.47], "saddle_above_the_lowest_form_eV": 0.41}, {"between": "form B and form B", "atoms_move_by_Å": [2.47, 2.47], "saddle_above_the_lowest_form_eV": 0.41}, {"between": "form A and form A", "atoms_move_by_Å": [2.94, 2.94], "saddle_above_the_lowest_form_eV": 0.41}], "energy_above_the_lowest_form_eV": {"form A": 0.0, "form C": 0.35}, "neighbours_of_the_moving_ion": {"at_the_limiting_saddle": "4 Te at 2.58 to 3.01 Å and 1 Si at 3.03 Å", "nearest_other_atom_there": "Cu at 2.67 Å", "nearest_Te_there_had_they_not_moved": "2.40 to 3.01 Å"}, "size_correction_in_the_barrier_eV": -0.01, "by_the_learned_potential_alone": {"barrier_in_all_three_directions_eV": 0.48, "energies_along_the_limiting_hop_without_size_correction_eV": [0.16, 0.2, 0.29, 0.39, 0.46, 0.49, 0.47], "limiting_hop_bows_by_Å": 0.0}}, "ground_state": {"method": "r²SCAN+rVV10", "program": "dft", "energy_above_hull_meV_per_atom": 8, "magnetic_order": "none"}, "notes_on_the_results": {"notes": ["As the potential relaxes it, without DFT, the interstitial can rest in several forms. Form A is at (0.00, 0.50, 0.00), with 4 Te at 2.73 Å, 2 Cd at 3.12 to 3.18 Å, 2 Si at 3.17 Å and 2 Cu at 2.74 Å. Form B, which is 0.16 eV higher, is at (0.31, 0.31, 0.16), with 1 Si at 2.57 Å, 3 Te at 2.67 Å and 2 Cu at 2.45 Å. Form C, which is 0.46 eV higher, is at (0.00, 0.00, 0.24), with 4 Te at 2.63 to 2.73 Å, 1 Cd at 2.90 Å, 1 Si at 3.22 Å and 4 Cu at 2.89 to 2.98 Å.", "For the lowest interstitial, the limiting saddle, the other form and the other saddles, DFT's energy is that of a structure which the potential relaxed and DFT didn't, since DFT's forces on it were already small.", "On the potential's interstitial and saddle, r²SCAN+rVV10 found forces of 0.04 eV/Å (rms), for which the change from relaxing, under 0.02 eV, was only estimated.", "Of 12 candidate hops, the potential has a finished band for 10. The search dropped 2 of the 12 beforehand, for lying over about 5 eV halfway or for sliding to another resting place. With no correction for the cell's size, it has the limiting hop's top at 0.49 eV. The lowest hops that this calculation left to the potential are one from form A to form B, of 2.88 Å, with its top at 0.22 eV; one from form B to form C, in which 2 atoms move together, by 3.08 and 2.47 Å, at 0.50 eV by a path that bows 2.5 Å; one from form B to form B, in which 2 atoms move together, by 2.47 and 2.47 Å, at 0.58 eV.", "The easiest path, which crosses the crystal in the ab plane, takes 0.09 eV, by a calculation that rests partly on structures which only the potential relaxed.", "In the supercell the potential has 0.22 eV for the saddle that limits its own easiest path, and on the same structures, with no atom moved, a second potential, PET-OMat, has 0.03 eV."]}, "run_times": {"this_property": ["The learned potential PET-MAD, relaxations and nudged elastic bands for an interstitial's hops, then single points of the smaller cell in PET-OMat (65 atoms, at least 10 paths, minima and saddles relaxed again with 321 atoms): 14 min on 16 vCPUs (AMD EPYC).", "The learned potential PET-MAD, finite-difference Hessian to precondition DFT's steps, 8 runs (65 atoms): 40 to 48 s each on 4 vCPUs, summing to 5.8 min.", "r²SCAN+rVV10 single point (65 atoms, 4 k-points, charged cell): 22 s on 16 vCPUs (Intel Xeon).", "r²SCAN+rVV10 single point, 7 runs (65 atoms, 4 k-points, charged cell): 21 to 32 s each on 16 vCPUs (AMD EPYC), summing to 3.1 min.", "Together these used 4.9 vCPU-hours."]}}